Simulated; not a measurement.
{"formula": "NaF", "space_group": "Fm-3m", "property": "the optical frequencies, with the atoms that move in each", "method": {"name": "lattice dynamics at Γ, starting from the crystal as relaxed in LAK", "program": "VASP 6.6.1", "run_in": "LAK", "as_run": ["VASP calculated the vibrations at Γ from displacements in LAK, for the relaxed crystal."], "in_general": "The harmonic frequencies at the zone centre of the primitive cell are calculated in the ground state's own method and magnetic order, for a metal or an insulator. They leave out the longitudinal shift, anharmonicity and the rest of the zone, so they can't show that a crystal is stable. Against 15 or more crystals' measurements, r²SCAN's and HSE06's highest frequency was typically 2 or 3% off, more if soft. Our DFT code gives the force constants, or VASP the forces on displaced atoms, from which our own scripts take them. The scripts impose the crystal's symmetry and the acoustic sum rule, and find the modes."}, "notes": ["VASP calculated the vibrations at Γ from displacements in LAK, for the relaxed crystal."], "values": {"lowest_optical_vibration_at_Γ_in_cm⁻¹": 288, "highest_vibration_at_Γ_without_the_longitudinal_shift_in_cm⁻¹": 288}, "structure": {"cell": {"a": 4.538}, "sites": [["Na", "4a", 0, 0, 0], ["F", "4b", 0.5, 0.5, 0.5]], "relaxed_in": "LAK", "starting_structure": "a measured one from the Crystallography Open Database"}, "notes_on_the_results": {"notes": ["Optical vibrations at Γ in cm⁻¹: 288 (×3). Its kinetic energy is 55% F and 45% Na. In a polar crystal these are the transverse frequencies.", "Each element's frequency in cm⁻¹, if one of its atoms moved in every primitive cell, all in step, with the other atoms held, as a root mean square over sites and directions: Na 194 and F 213. That leaves out the forces between an atom and its own copies, the nearest 3.2 Å away, so an atom that moved alone could be far faster. The root mean square of all the frequencies at Γ, with the three acoustic ones as zero, is 204 cm⁻¹."]}, "run_times": {"this_calculation": ["VASP, LAK forces in one displaced cell for Γ phonons, 4 runs (2 atoms, 7×7×7 k-mesh): 21 to 24 s each on 16 vCPUs (AMD EPYC), summing to 89 s."]}}